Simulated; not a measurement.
{"formula": "Mg8AgAl2", "space_group": "Immm", "property": "plasma frequency and Fermi velocity", "method": {"name": "r²SCAN", "program": "The DFT code and BoltzTraP2 26.3.1", "known_error": "In our tests on 28 metals, its plasma frequencies missed the measured ones by 13% in the median and were mostly too high, most of all in the magnets Fe and FeSn, at 1.7 and 2.6 times the measured."}, "notes": ["BoltzTraP2 interpolated the bands from 8410 irreducible k-points. The sums over the Fermi surface are at 300 K, without spin–orbit coupling. The plasma frequency is Drude's, unscreened. All electrons are taken to have one mean free path λ, which isn't calculated. Correlations that make electrons heavier are left out."], "structure": {"cell": {"a": 4.781, "b": 6.763, "c": 14.131}, "sites": [["Mg", "4g", 0, 0.2656, 0], ["Mg", "4i", 0, 0, 0.1732], ["Mg", "8l", 0, 0.2325, 0.3544], ["Ag", "2b", 0, 0.5, 0.5], ["Al", "4j", 0.5, 0, 0.3185]], "relaxed_in": "r²SCAN", "starting_structure": "a calculated one from the Alexandria database"}, "values": {"plasma_frequency_eV": 5.41, "rms_fermi_velocity_1e5_m_per_s": 8.41, "resistivity_times_mean_free_path_1e-16_ohm_m2": 15.0, "lowest_plasma_frequency_eV": 5.1, "highest_plasma_frequency_eV": 5.82, "resistivity_times_mean_free_path_along_best_axis_1e-16_ohm_m2": 13.2, "resistivity_times_mean_free_path_along_worst_axis_1e-16_ohm_m2": 17.2}, "ground_state": {"method": "r²SCAN", "program": "dft", "energy_above_hull_meV_per_atom": 44, "magnetic_order": "none"}, "notes_on_the_results": {"notes": ["The plasma frequency is 5.82 eV along a, 5.28 along b and 5.10 along c, with a root mean square of 5.41. On their own k-mesh, these sums have 0.33 states per eV and atom at the Fermi level.", "The resistivity times λ is 13.2 × 10⁻¹⁶ Ω m² along a, 15.0 along b and 17.2 along c, with a harmonic mean of 15.0."]}, "run_times": {"this_property": ["r²SCAN single point with band energies, 16 runs (11 atoms, 192 k-points): from 10 s (bands at 65 k-points) to 34 s (bands at 1,682 k-points) on 16 vCPUs (AMD EPYC), summing to 5.7 min.", "BoltzTraP2, band interpolation and Boltzmann transport, 5 runs (11 atoms, 7 bands): from 9 s (65 irreducible k-points) to 51 s (2,800 irreducible k-points) on 4 vCPUs (Intel Xeon), summing to 95 s.", "BoltzTraP2, band interpolation and Boltzmann transport (11 atoms, 7 bands, 8,410 irreducible k-points): 3.2 min on 32 vCPUs (AMD EPYC).", "Together these used 3.3 vCPU-hours."]}}